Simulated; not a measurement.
{"formula": "Ba3Cu2Ag4", "space_group": "C2/m", "property": "optical response and colour of a metal", "method": {"name": "r²SCAN", "program": "dft", "known_error": "In our tests on 21 metals, its reflectance near 633 nm missed the measured one by 4 percentage points in the median, but by 19 to 28 in copper, TiN and AuAl₂, and in an earlier test by 38 in VN."}, "notes": ["The spectrum is that of independent particles, without local fields or spin–orbit coupling. The free electrons' damping isn't calculated, but taken as 0.1 eV. The transitions between bands are smeared by 0.1 eV, and their lifetimes, which would smooth peaks and dips, are left out.", "A reflectance is a flat surface's at normal incidence, and the colour is that of its mirror reflection in daylight. They and ε are means over polarisations. The film is free-standing and has that mean ε, and the sunlight is AM1.5G. The sphere is far smaller than the wavelength, and a value for a range is a mean over photon energy.", "r²SCAN puts the filled d bands of Cu and Ag too high, so any transitions from them begin too low, in a true metal by some tenths of an eV.", "The lowest plasmon is taken as the first energy at which ε₁ rises through zero with an ε₂ under 2, or under 5 if that zero is sharp. The strongest peak of energy loss can lie far higher."], "structure": {"cell": {"a": 12.029, "b": 4.682, "c": 9.261, "beta": 103.94}, "sites": [["Ba", "2a", 0, 0, 0], ["Ba", "4i", 0.3328, 0, 0.3364], ["Cu", "4i", 0.3913, 0, 0.7207], ["Ag", "4i", 0.0576, 0, 0.3819], ["Ag", "4i", 0.282, 0, 0.9351]], "relaxed_in": "r²SCAN", "starting_structure": "a calculated one from the Alexandria database"}, "values": {"unscreened_plasma_energy_of_free_electrons_eV": 3.84, "least_unscreened_plasma_energy_over_polarisations_eV": 3.15, "polarisation_of_plasmon_and_onset": "in the direction in which the crystal conducts best", "lowest_plasmon_eV": 7.66, "interband_onset_eV": null, "reflectance_percent": {"450 nm": 49, "550 nm": 55, "633 nm": 57, "650 nm": 58}, "permittivity_at_633_nm": {"ε1": -6.9, "ε2": 13}, "interband_ε2": {"0.5 eV": 27, "0.75 eV": 27, "1 eV": 17, "1.25 eV": 18, "1.5 eV": 23, "2 eV": 12, "3 eV": 5.5, "5 eV": 3.2}, "plasmonic_quality_−ε1/ε2_at_633_nm": 0.55, "colour_CIELAB": {"L*": 79, "a*": -1, "b*": 7, "C*": 7}, "sunlight_absorbed_by_an_opaque_piece_percent": 44, "daylight_through_a_10_nm_film_percent": 40, "width_of_hyperbolic_range_eV": 0.0, "absorption_of_a_small_sphere_in_water_um2_per_um3": {"400 to 700 nm": 30, "700 to 1350 nm": 7.7}, "mean_interband_ε2_from_800_to_2500_nm": 22}, "ground_state": {"method": "r²SCAN", "program": "dft", "energy_above_hull_meV_per_atom": 36, "magnetic_order": "none"}, "notes_on_the_results": {"notes": ["The free electrons' plasma energy is 3.84 eV (4.2 along b, 4.1 at 30° from c and 3.2 at 44° from a). The plasmon is given for light polarised in the direction in which the crystal conducts best. That polarisation's ε₁ first rises through zero at 1.18 eV, but with an ε₂ of 19 that is too damped to count as a plasmon. The lowest zero that is sharp, or has little loss, is the plasmon at 7.66 eV.", "Up to 8 eV, the mean ε₂ of the transitions between bands has a local peak of 23 at 1.5 eV. For light polarised in the direction in which the crystal conducts best, the ε₂ of the transitions between bands is already over 1 at 0.3 eV, the lowest energy that is looked at, so no onset is given. A clear window, in which it stays under 1 just above the plasmon, is looked for only where the plasmon lies under 5 eV.", "At 633 nm, by axis, ε is −11 + 15i along b, −10 + 14i at 29° from c and 0.17 + 8.9i at 43° from a. Depending on the polarisation, the reflectance runs from 40 to 66%, a contrast of 26 points.", "Between 0.5 and 5 eV, a small sphere of it in water absorbs with its most prominent peak at 4.32 eV, where its cross-section for each volume is 96 μm² per μm³ and ε is −1.8 + 3.0i for the polarisation that absorbs most. The sphere's plasmon needs ε₁ near −3.5 and a small ε₂.", "From 1.88 eV to 3.68 eV, ε₁ is negative for one polarisation and positive for another, and that is the widest of several such stretches. But to count as hyperbolic it has to be larger in size than ε₂ in both, and no such range is 0.05 eV wide. Within that stretch it comes nearest at 3.36 eV, where ε is −2.8 + 4.8i along b and 3.1 + 5.8i at 43° from a."]}, "run_times": {"this_property": ["r²SCAN single point with independent-particle optics (9 atoms, 240 k-points, 159 bands, k·p interpolation between the k-points): 3.2 min on 4 vCPUs (AMD EPYC)."]}}